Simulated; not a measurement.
{"formula": "TiF3", "space_group": "Pm-3m", "property": "relaxed structure and ground state", "method": {"name": "RPBE", "program": "dft", "in_general": "The crystal is relaxed with density functional theory in a plane-wave PAW code, using RPBE, a GGA functional, with spin. DFT starts from a learned potential's guess (PET-MAD or PET-OMat) where that lies near the starting structure, and from the starting structure too where the guess goes far. A few collinear magnetic orders are tried wherever a moment survives, and the relaxation keeps the starting symmetry unless such an order lowers it. All this is at 0 K, for perfectly ordered crystals, without zero-point energy, spin–orbit coupling, a Hubbard U or long-range dispersion forces.", "caveats": ["The ground state's runs didn't search the filling of the open d or f shell, so a state of lower energy, perhaps with a gap, may have been missed."]}, "caution": "Some of these results are doubtful; see the notes after them.", "structure": {"cell": {"a": 3.988}, "sites": [["Ti", "1a", 0, 0, 0], ["F", "3d", 0.5, 0, 0]], "relaxed_in": "RPBE", "starting_structure": "a measured one from the Crystallography Open Database", "before_relaxation": {"space_group": "R-3c", "cell": {"a": 5.434, "c": 13.642}, "sites": [["Ti", "6b", 0, 0, 0], ["F", "18e", 0.4397, 0, 0.25]]}}, "values": {"volume_Å3_per_atom": 15.86, "density_g_per_cm3": 2.75, "formation_energy_eV_per_atom": -3.254, "band_gap_eV": 0.0, "magnetic_order": "ferromagnetic", "net_spin_moment_μB_per_formula_unit": 1.0, "largest_atomic_spin_moment_μB": 0.74}, "measured": ["The calculation began from the structure of COD 1540115 (Hoppe and Becker, Zeitschrift für anorganische und allgemeine Chemie 568, 126, 1989)."], "notes_on_the_results": {"notes": ["Relaxed TiF₃: space group Pm-3m, 4 atoms in the primitive cell, 15.86 Å³ per atom, 2.75 g/cm³", "The crystal began in space group R-3c with 8 atoms in the primitive cell, and ended within 0.03 Å of this higher symmetry.", "Neighbours: Ti has 6 F at 1.99 Å [TiF₆ octahedron]. F has 2 Ti at 1.99 Å (180° apart). The shortest Ti–Ti distance is 3.99 Å.", "DFT ends in this structure both from the starting structure and from a learned potential's guess.", "Formation energy: −3.254 eV per atom, from hcp Ti (space group P6_3/mmc) and F₂ molecules.", "Magnetism: ferromagnetic, with a net moment of 1.00 μB per formula unit (μ₀M = 0.184 T). The pairs that F bridges at over 140° are Ti–F–Ti at 3.99 Å (180°). The moments within atomic spheres, whose radii are about 0.4 of each atom's shortest bond and so grow with it, are Ti 0.74 μB.", "This is the lowest state found from 11 collinear starts. On the structure relaxed from parallel spins, rougher runs with fewer k-points give the states these energies in meV per Ti, by the share of Ti–Ti pairs that are opposed: parallel, 0; 1/6 at 3.99 Å, +27; 1/3 at 3.99 Å, +40; half at 3.99 Å, +41; all at 3.99 Å (0.4 μB on Ti), +129. With each relaxed and with the full k-points, the best other state of short period lies 34 meV per Ti higher. An order that turns over less often, as with two layers up and two down, or unevenly, as with one spin in four, lies closer to parallel spins, at +21 meV per Ti with the full k-points, but isn't counted as the best other state. The list leaves out further states, from +78 up.", "The Ti ions lie on a symmetry axis with their d level partly filled. Uniform strains that split it led to no clearly lower state, but no run started from a Jahn–Teller distortion that alternates from ion to ion. So RPBE could have missed a gap that needs such a distortion, or an order of the orbitals or charges.", "Band gap (RPBE): none, so it is a metal. The density of states at the Fermi level, averaged over about 0.1 eV, is 0.60 per eV per atom. Its spin polarisation is 100%, in favour of the majority spin. It is a half-metal: the minority spin has a gap of 5.77 eV, with the Fermi level 5.16 eV above the gap's lower edge."]}, "run_times": {"this_calculation": ["RPBE single point, 14 runs: from 4 s (8 atoms, 108 k-points, spin-polarised) to 10 s (16 atoms, 108 k-points, spin-polarised, light settings) on 4 vCPUs (AMD EPYC), summing to 74 s.", "RPBE single point (32 atoms, 64 k-points, spin-polarised, light settings): 13 s on 16 vCPUs (AMD EPYC).", "RPBE relaxation, 7 runs (spin-polarised): from 14 s (16 atoms, 350 k-points, 5 steps) to 39 s (8 atoms, 1,024 k-points, 5 steps) on 16 vCPUs, summing to 2.9 min.", "RPBE relaxation, 2 runs (8 atoms): 7 s (5×5×5 k-mesh, spin-polarised, 7 steps) and 7 s (7×7×7 k-mesh, 6 steps) on 4 vCPUs (AMD EPYC).", "RPBE single point, 3 runs (8 atoms, spin-polarised, light settings): from 6 s (5×5×5 k-mesh) to 62 s (98 k-points) on 4 vCPUs (AMD EPYC), summing to 1.7 min.", "RPBE single point (8 atoms, 98 k-points, spin-polarised, light settings): 8 s on 16 vCPUs (AMD EPYC).", "RPBE single point with band energies, 2 runs (4 atoms, 3,456 k-points, spin-polarised): 5 s (bands at 4 k-points) and 6 s (bands at 140 k-points) on 4 vCPUs (AMD EPYC).", "Together these used 65 vCPU-minutes."]}}